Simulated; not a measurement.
{"film": "amorphous In–Hf oxide (In:Hf = 5:1)", "defect": "one added H", "series": "Added H atoms in amorphous In–Hf oxide (In:Hf = 5:1), from site to site", "method": "Plane-wave PAW DFT in our DFT code, at the one k-point (¼, ¼, ¼) and at the film's own fixed lattice. r²SCAN found the structures, with the middle of a smooth cutoff at 330 eV in the searches and then at 540 eV. HSE06, DD-PBE0 and HISS are single points at those structures, at 510 eV. DD-PBE0 has 1/ε∞ = 0.243 of exact exchange, by the film's calculated ε∞, and HISS is a double range-separated hybrid. An even number of electrons was relaxed without spin, and then tested for a lower magnetic state in r²SCAN, but in the hybrids only at saddles with a narrow gap. \"HSE06, relaxed\" is no single point, but has each structure converged again in HSE06. At each charge DFT relaxed starting structures about the site, and for a full shell that stayed there a learned potential proposed more. The lowest form at the site was taken, which needn't be the lowest in the cell. Where hops were searched, it then settled, step by step, into any lower minimum that it reaches with its electrons kept, either over less than 0.2 eV or, if that minimum is no hop away, by a way no higher than its lowest hop. Values are for the settled form unless they say otherwise. H was searched throughout one sphere, of radius 3.5 Å about an O, so its forms lie at different places. At +1 it's a hydroxyl. At −1 it was searched as H⁻ on metal, and separately as a hydroxyl beside two electrons that metals trap within 4.2 Å of the H, and a level takes the lower of those in each method unless it says otherwise. That second search mostly began by drawing two metals together as the O between them made way, or by making room for a lone pair on any Sn, Sb or Ge. It had no learned potential, hops or settling, so how fast its form arises is unknown, and charge 0 wasn't started from it. A hop moves an O or H by over 1.5 Å to another site, or changes what an H is bonded to. It keeps any trapped electrons at every minimum and saddle on its way, and in r²SCAN has a barrier back of at least 0.15 eV. Its barrier is r²SCAN's highest saddle over the start, with no zero-point energy or correction for images. Where it has several, those within 0.1 eV of that one were tested too, and some lower ones, as where its prefactor is large. Its rate adds the waiting time over any of them that lengthens the wait by a quarter or more in some method. An untested one may still be the slowest. A rate is along that one way, and counts no time in any minimum but the start. A hop's end may fall further. A single hop may be undone, so these aren't the activation energies of diffusion. Climbing-image nudged elastic bands (NEBs) ran towards the likeliest neighbouring minima. A saddle was sought at each hump, and any that converged was relaxed down both sides, until saddles, or NEBs with no hump, joined the two ends, or a few rounds had run. The lowest hops found are given, with each sort of end in turn. Rates are from harmonic transition-state theory with quantum modes and no thermal expansion, times Skodje and Truhlar's tunnelling factor for a parabolic barrier. A prefactor is one saddle's rate divided by exp(−barrier/kT), so it includes the zero-point energy, which the barrier leaves out. Every method's rate has r²SCAN's prefactor, in which any other mode within 15 cm⁻¹ of zero counts as 15. The modes are the whole cell's, at the lower cutoff. Structures and charges are r²SCAN's. A metal counts as bonded to O and to H within 2.65 and 2.45 Å for In and 2.75 and 2.45 Å for Hf. A bond to O is broken or made if it passes that by 0.15 Å on both sides. Coordinates are in Å from the O, the vacant site, the H or the middle of two H.", "film's_making": "The film is modelled by 6 cubic and periodic cells of 155 atoms, with no surface and no hydrogen of their own. They're fully oxidised (In at +3, Hf at +4), so no cation dopes them, and they have no carriers. A learned potential cooled each from a melt, at 30 K/ps from 1,900 to 700 K, at no pressure. Its cations began mixed at random, and cells so small can't show whether they would separate. 5 more of this film's cells were dropped for beginning to crystallise. r²SCAN relaxed the cells to zero pressure, though a cube keeps a shear stress, mostly of 1 to 2 GPa, and aged them: it put a vacancy (neutral, and +2) or a proton at each O, or a hydride beside each metal atom, relaxed, undid that and relaxed again, and kept forms that were over 0.04 eV lower with no O–O or metal–metal bond. A wider search can still find lower ones. A sputtered or ALD film isn't made so, and its structure may differ.", "known_errors": "A random sample of defects was repeated, across some tens of amorphous oxides of In or Sn with various other cations. At the same structures, 55 r²SCAN barriers differed in VASP by 0.04 eV (root mean square; 5% of their mean). Against the RPA at the same structures, 227 barriers differed by 14% of their mean in r²SCAN, 8% in HSE06, 7% in DD-PBE0 and 18% in HISS (root mean squares). On average r²SCAN's were 7% lower, and HISS's 7% higher. The following tests are of the same methods in amorphous In–Ga–Zn oxides, and not in this film. At 34 sites r²SCAN's search was repeated with twice the effort and another seed. Of their 50 lowest barriers, 37 stayed within 0.05 eV. The rest moved by a median of 24%, and three several-fold, mostly as the defect began in another form. At the full cutoff and with opposite finite differences, 12 hops' r²SCAN prefactors moved by 0.08 of a decade (root mean square; 20%), but the harmonic approximation itself wasn't tested. Converged again in cells eight times as large, in r²SCAN at the lower cutoff, 61 barriers moved by 0.10 eV (root mean square; 12% of their mean), and most where the defect rearranges the film widely. Nine more had saddles whose filled level lay over r²SCAN's conduction edge or within 0.3 eV of it, and at least four of those ionised. Even with their electrons kept at the defect, the nine fell by 25% on average (17% in HSE06 at those structures), and two by over 75%. ", "lab_check": "Nothing that this method gives for defects in this film has been checked against measurements. Against six measured amorphous oxides with Sn or Mg, HSE06's gaps were on average 31% too narrow, and HISS's and DD-PBE0's 12 and 15% off (root mean squares). What follows is of the same method in oxides of In, Ga and Zn alone. We found no measurement of single hops in a film, or of H⁻'s, so only H⁺'s long-range diffusion was tested. For H⁺ in crystalline In₂O₃, HSE06's diffusivity at 450 °C was 6 times the measured one, within our bar of 30 times, but its activation energy was 44% (0.21 eV) too high, which misses our bar of 25%. In amorphous InGaZnO₄, HSE06's diffusivity (a geometric mean of eight cells) was off from four measured ones by a factor of 12 (from the logarithms' root mean square), within the bar of 30, being about 12 times too low at 100 °C and 19 times too high at 400. Its activation energy was 54% (0.44 eV) over the slope through those four, which misses the bar of 25%, and the other methods' were 46 to 68% over. The search was widened after the first comparison, in which HSE06 had a factor of 14 and 61%. The four are from one study, by way of a later paper's figure, of films rich in H whose ratio we took to be 1:1:1, and don't lie on one line: deuterium's slope up to 200 °C is 0.89 eV, and H's from 300 °C is 1.29. In crystalline ZnO, where we set no bar as measured slopes disagree, HSE06's diffusivity at 300 °C was about 85 times two measured ones, which traps may lower. Models of films' anneals and transistors' drift that were built on like calculations have missed their tests against measurements.", "cell": {"atoms": "In50 Hf10 O95", "side_Å": 12.64, "film's_density_g/cm³": 7.47}, "site": "cell 1, site 134, an O that was chosen at random, apart from its cell's others", "charges": [{"charge": "+1", "start": {"hydrogen_is": "a hydroxyl", "hydrogen": [{"nearest_O_Å": 0.973, "next_O_Å": 1.95, "between_those_O_Å": 2.84, "nearest_O's_metals": "Hf at 2.10 Å (7 O), In at 2.10 Å (6 O)", "Bader_charge_e": 0.59}]}, "search": "17 relaxations at neighbouring places, 22 NEBs and 27 saddles", "hops": [{"hop": "the proton moves to another O", "saddles_on_the_way": 3, "at_the_highest": "H turns on its O", "H_moves_Å": [3.44], "film's_change": {"furthest_move": "O by 0.95 Å", "move_over_0.5_Å": "3 O and 1 In", "bonds_broken": "1 In–O and 1 Hf–O", "bonds_made": "3 In–O and 1 Hf–O"}, "saddle": {"its_unstable_mode_moves_most": "H", "hydrogen": [{"nearest_O_Å": 0.96, "next_O_Å": 2.3, "between_those_O_Å": 3.02, "nearest_O's_metals": "Hf at 2.08 Å (7 O), In at 2.09 Å (6 O)", "Bader_charge_e": 0.55}], "atoms_within_3.5_Å_of_the_moving_H_xyz": "H 0.00 0.00 0.00; O 0.33 0.89 0.12; O 0.85 -1.77 -1.19; In -1.33 -1.40 -1.27; In 0.88 0.57 2.12; O -0.71 -1.17 1.96; O -0.89 0.57 -2.15; Hf 1.02 1.62 -1.69; O -2.64 -0.25 -0.02; O -1.09 1.37 2.49; O 3.05 0.57 -0.67; O 2.36 -0.93 1.93; In 1.92 -2.68 0.74; Hf -2.63 -0.23 2.13; In -2.88 1.30 -1.48", "imaginary_wavenumber_cm⁻¹": 428}, "end": {"hydrogen_is": "a hydroxyl", "hydrogen": [{"nearest_O_Å": 1.022, "next_O_Å": 1.51, "between_those_O_Å": 2.5, "nearest_O's_metals": "In at 2.13 Å (6 O), In at 2.22 Å (5 O), In at 2.24 Å (7 O)", "Bader_charge_e": 0.62}]}, "end_over_the_start_eV": {"r²SCAN": 0.15, "HSE06": 0.21, "DD-PBE0": 0.21, "HISS": 0.29, "HSE06, relaxed": 0.15}, "barrier_eV": {"r²SCAN": 0.36, "HSE06": 0.38, "DD-PBE0": 0.38, "HISS": 0.39, "HSE06, relaxed": 0.38}, "barrier's_range_across_methods": {"eV": 0.03, "percent_of_their_mean": 8}, "zero-point_change_eV": -0.03, "rates": {"100 °C": {"prefactor_THz": 27.0, "log10_of_the_rate_per_second": {"r²SCAN": 8.5, "HSE06": 8.4, "DD-PBE0": 8.4, "HISS": 8.1, "HSE06, relaxed": 8.3}, "range_in_decades": 0.4, "H's_rate_over_D's": 1.5}, "250 °C": {"prefactor_THz": 25.0, "log10_of_the_rate_per_second": {"r²SCAN": 9.9, "HSE06": 9.8, "DD-PBE0": 9.8, "HISS": 9.6, "HSE06, relaxed": 9.8}, "range_in_decades": 0.3, "H's_rate_over_D's": 1.4}, "400 °C": {"prefactor_THz": 24.0, "log10_of_the_rate_per_second": {"r²SCAN": 10.7, "HSE06": 10.6, "DD-PBE0": 10.6, "HISS": 10.4, "HSE06, relaxed": 10.6}, "range_in_decades": 0.2, "H's_rate_over_D's": 1.3}}}, {"hop": "the proton moves to another O", "saddles_on_the_way": 2, "H_moves_Å": [3.48], "film's_change": {"furthest_move": "In by 0.70 Å", "move_over_0.5_Å": "1 In and 2 O", "bonds_broken": "1 In–O and 1 Hf–O", "bonds_made": "2 In–O"}, "saddle": {"its_unstable_mode_moves_most": "H", "hydrogen": [{"nearest_O_Å": 1.221, "next_O_Å": 1.24, "between_those_O_Å": 2.4, "nearest_O's_metals": "In at 2.15 Å (6 O), In at 2.21 Å (6 O), In at 2.24 Å (6 O)", "Bader_charge_e": 0.59}], "atoms_within_3.5_Å_of_the_moving_H_xyz": "H 0.00 0.00 0.00; O 0.64 -0.49 0.92; O -0.94 0.66 -0.47; In -0.86 0.97 1.63; O 1.67 0.89 -1.22; O -0.51 -1.62 -1.77; In 0.46 -2.51 0.19; In 2.79 -0.20 0.35; Hf -0.48 1.95 -2.03; In 1.30 -0.80 -2.43; O -2.32 -0.81 1.68; In -2.50 -0.80 -1.44; O 2.29 -1.93 -0.81; O 0.32 2.62 2.16", "imaginary_wavenumber_cm⁻¹": 1079}, "end": {"hydrogen_is": "a hydroxyl", "hydrogen": [{"nearest_O_Å": 1.006, "next_O_Å": 1.63, "between_those_O_Å": 2.6, "nearest_O's_metals": "In at 2.17 Å (6 O), In at 2.19 Å (6 O)", "Bader_charge_e": 0.6}]}, "end_over_the_start_eV": {"r²SCAN": 0.16, "HSE06": 0.19, "DD-PBE0": 0.2, "HISS": 0.26, "HSE06, relaxed": 0.19}, "barrier_eV": {"r²SCAN": 0.6, "HSE06": 0.56, "DD-PBE0": 0.58, "HISS": 0.58, "HSE06, relaxed": 0.57}, "barrier's_range_across_methods": {"eV": 0.03, "percent_of_their_mean": 6}, "zero-point_change_eV": -0.09, "rates": {"100 °C": {"prefactor_THz": 150.0, "log10_of_the_rate_per_second": {"r²SCAN": 6.1, "HSE06": 6.6, "DD-PBE0": 6.4, "HISS": 6.3, "HSE06, relaxed": 6.5}, "range_in_decades": 0.5, "H's_rate_over_D's": 5.4}, "250 °C": {"prefactor_THz": 41.0, "log10_of_the_rate_per_second": {"r²SCAN": 7.9, "HSE06": 8.2, "DD-PBE0": 8.1, "HISS": 8.0, "HSE06, relaxed": 8.1}, "range_in_decades": 0.3, "H's_rate_over_D's": 3.1}, "400 °C": {"prefactor_THz": 22.0, "log10_of_the_rate_per_second": {"r²SCAN": 8.9, "HSE06": 9.1, "DD-PBE0": 9.0, "HISS": 9.0, "HSE06, relaxed": 9.1}, "range_in_decades": 0.3, "H's_rate_over_D's": 2.4}}}, {"hop": "the proton moves to another O", "saddles_on_the_way": 1, "H_moves_Å": [3.05], "film's_change": {"furthest_move": "O by 0.51 Å", "move_over_0.5_Å": "1 O"}, "saddle": {"its_unstable_mode_moves_most": "H", "hydrogen": [{"nearest_O_Å": 1.137, "next_O_Å": 1.26, "between_those_O_Å": 2.37, "nearest_O's_metals": "In at 2.18 Å (5 O), In at 2.18 Å (5 O), In at 2.43 Å (5 O), Hf at 2.66 Å (7 O)", "Bader_charge_e": 0.6}], "atoms_within_3.5_Å_of_the_moving_H_xyz": "H 0.00 0.00 0.00; O -0.49 -0.19 -1.01; O 0.87 0.15 0.90; Hf 1.89 0.93 -0.62; In -0.69 -2.19 -0.15; In -2.49 0.47 -0.45; O -2.20 -1.11 0.99; O -1.65 2.36 0.35; O 0.83 2.14 -1.90; O 1.46 -2.61 -0.28; O 2.12 -0.50 -2.24; In 1.40 -0.23 2.87; In 0.28 -1.17 -3.09; O 2.07 2.59 0.58; O -0.51 0.57 3.40", "imaginary_wavenumber_cm⁻¹": 326}, "end": {"hydrogen_is": "a hydroxyl", "hydrogen": [{"nearest_O_Å": 1.01, "next_O_Å": 1.53, "between_those_O_Å": 2.5, "nearest_O's_metals": "In at 2.19 Å (5 O), In at 2.28 Å (5 O), In at 2.49 Å (6 O)", "Bader_charge_e": 0.61}]}, "end_over_the_start_eV": {"r²SCAN": 0.16, "HSE06": 0.22, "DD-PBE0": 0.22, "HISS": 0.3, "HSE06, relaxed": 0.22}, "barrier_eV": {"r²SCAN": 0.77, "HSE06": 0.76, "DD-PBE0": 0.77, "HISS": 0.81, "HSE06, relaxed": 0.76}, "barrier's_range_across_methods": {"eV": 0.05, "percent_of_their_mean": 6}, "zero-point_change_eV": -0.11, "rates": {"100 °C": {"prefactor_THz": 560.0, "log10_of_the_rate_per_second": {"r²SCAN": 4.3, "HSE06": 4.4, "DD-PBE0": 4.3, "HISS": 3.8, "HSE06, relaxed": 4.5}, "range_in_decades": 0.6, "H's_rate_over_D's": 3.0}, "250 °C": {"prefactor_THz": 230.0, "log10_of_the_rate_per_second": {"r²SCAN": 6.9, "HSE06": 7.0, "DD-PBE0": 6.9, "HISS": 6.6, "HSE06, relaxed": 7.0}, "range_in_decades": 0.4, "H's_rate_over_D's": 2.2}, "400 °C": {"prefactor_THz": 140.0, "log10_of_the_rate_per_second": {"r²SCAN": 8.4, "HSE06": 8.4, "DD-PBE0": 8.4, "HISS": 8.1, "HSE06, relaxed": 8.4}, "range_in_decades": 0.3, "H's_rate_over_D's": 1.9}}}]}, {"charge": "−1", "start": {"hydrogen_is": "H on metal", "hydrogen": [{"nearest_O_Å": 2.449, "its_metals": "In at 1.91 Å (4 O), In at 1.97 Å (5 O), In at 2.32 Å (5 O)", "Bader_charge_e": -0.5}]}, "search": "42 relaxations at neighbouring places, 17 NEBs and 23 saddles", "ionising": "It can give electrons to the conduction band, as it becomes a hydroxyl. In r²SCAN the lowest such way found has its top 0.99 eV over the start. That is only an upper bound, and has no rate, since the band lies well over its true edge at this k-point.", "hops": [{"hop": "H moves among the metals", "saddles_on_the_way": 2, "at_the_highest": "a rearrangement on the way", "H_moves_Å": [1.99], "film's_change": {"furthest_move": "O by 1.17 Å", "move_over_0.5_Å": "5 O", "bonds_broken": "4 In–O and 1 Hf–O", "bonds_made": "5 In–O"}, "saddle": {"its_unstable_mode_moves_most": "H", "hydrogen": [{"nearest_O_Å": 2.387, "its_metals": "In at 2.00 Å (5 O), In at 2.17 Å (6 O)", "Bader_charge_e": -0.46}], "atoms_within_3.5_Å_of_the_moving_H_xyz": "H 0.00 0.00 0.00; In -0.40 -1.27 1.49; In -0.32 -0.77 -2.01; O -1.68 -1.69 -0.18; O 0.75 1.09 -2.14; O 0.29 0.54 2.61; O 1.59 -2.02 0.85; In 1.65 1.66 1.41; O 2.79 0.35 0.22; O 0.58 2.84 0.04; O -2.48 1.58 0.39; In -3.20 -0.09 -0.74; In -1.76 1.45 2.44; O 1.89 -1.52 -2.39; In 2.76 0.40 -1.96; O -2.21 -0.55 2.56", "imaginary_wavenumber_cm⁻¹": 172}, "end": {"hydrogen_is": "H on metal", "hydrogen": [{"nearest_O_Å": 2.418, "its_metals": "In at 1.82 Å (5 O), In at 2.30 Å (5 O)", "Bader_charge_e": -0.42}]}, "end_over_the_start_eV": {"r²SCAN": 0.11, "HSE06": 0.34, "DD-PBE0": 0.32, "HISS": 0.58}, "barrier_eV": {"r²SCAN": 0.4, "HSE06": 0.56, "DD-PBE0": 0.55, "HISS": 0.78}, "barrier's_range_across_methods": {"eV": 0.38, "percent_of_their_mean": 67}, "zero-point_change_eV": -0.11, "other_saddles_that_slow_it": [{"over_r²SCAN's_highest_eV": {"r²SCAN": -0.23, "HSE06": -0.36, "DD-PBE0": -0.35, "HISS": -0.5}, "imaginary_wavenumber_cm⁻¹": 82, "zero-point_change_eV": -0.04, "prefactor_THz": {"100 °C": 8.9, "250 °C": 7.3, "400 °C": 6.7}}], "rates": {"100 °C": {"prefactor_THz": 2000.0, "log10_of_the_rate_per_second": {"r²SCAN": 9.9, "HSE06": 7.7, "DD-PBE0": 7.8, "HISS": 4.8}, "range_in_decades": 5.1, "H's_rate_over_D's": 1.4}, "250 °C": {"prefactor_THz": 1200.0, "log10_of_the_rate_per_second": {"r²SCAN": 11.0, "HSE06": 9.6, "DD-PBE0": 9.7, "HISS": 7.6}, "range_in_decades": 3.4, "H's_rate_over_D's": 1.2}, "400 °C": {"prefactor_THz": 900.0, "log10_of_the_rate_per_second": {"r²SCAN": 11.5, "HSE06": 10.6, "DD-PBE0": 10.7, "HISS": 9.1}, "range_in_decades": 2.3, "H's_rate_over_D's": 1.1}}, "notes": ["Its rates, and H's over D's (in r²SCAN), count the other saddle given too, while the barrier and the prefactor beside them are those of r²SCAN's highest alone. A height over it is from single points at both saddles, as the search left them, with spin tested only at a narrow gap."]}, {"hop": "H moves among the metals", "saddles_on_the_way": 1, "H_moves_Å": [3.21], "film's_change": {"furthest_move": "O by 1.14 Å", "move_over_0.5_Å": "5 O", "bonds_broken": "5 In–O and 1 Hf–O", "bonds_made": "4 In–O"}, "saddle": {"its_unstable_mode_moves_most": "H", "hydrogen": [{"nearest_O_Å": 2.106, "its_metals": "In at 1.74 Å (4 O), In at 1.89 Å (5 O)", "Bader_charge_e": -0.42}], "atoms_within_3.5_Å_of_the_moving_H_xyz": "H 0.00 0.00 0.00; In -0.97 0.01 -1.45; In 1.39 -0.97 0.84; O 0.52 0.85 1.85; O 1.60 -1.19 -1.36; O -2.32 0.91 -0.05; O -1.26 -2.07 -1.35; O -0.11 -2.30 1.63; In -1.69 0.96 2.05; O -0.47 2.05 -1.97; Hf 1.94 2.11 1.17; O 2.42 1.91 -1.01; In -1.93 -2.61 0.51; O 3.10 0.27 1.09; O 0.64 3.33 0.19; In -1.58 3.00 -0.39", "imaginary_wavenumber_cm⁻¹": 196}, "end": {"hydrogen_is": "H on metal", "hydrogen": [{"nearest_O_Å": 2.307, "its_metals": "In at 1.90 Å (5 O), In at 2.04 Å (5 O), In at 2.09 Å (5 O)", "Bader_charge_e": -0.48}]}, "end_over_the_start_eV": {"r²SCAN": 0.39, "HSE06": 0.45, "DD-PBE0": 0.45, "HISS": 0.6}, "barrier_eV": {"r²SCAN": 0.69, "HSE06": 0.76, "DD-PBE0": 0.76, "HISS": 0.88}, "barrier's_range_across_methods": {"eV": 0.19, "percent_of_their_mean": 24}, "zero-point_change_eV": -0.03, "rates": {"100 °C": {"prefactor_THz": 86.0, "log10_of_the_rate_per_second": {"r²SCAN": 4.6, "HSE06": 3.7, "DD-PBE0": 3.7, "HISS": 2.0}, "range_in_decades": 2.5, "H's_rate_over_D's": 1.0}, "250 °C": {"prefactor_THz": 88.0, "log10_of_the_rate_per_second": {"r²SCAN": 7.3, "HSE06": 6.6, "DD-PBE0": 6.6, "HISS": 5.5}, "range_in_decades": 1.8, "H's_rate_over_D's": 1.1}, "400 °C": {"prefactor_THz": 92.0, "log10_of_the_rate_per_second": {"r²SCAN": 8.8, "HSE06": 8.3, "DD-PBE0": 8.3, "HISS": 7.4}, "range_in_decades": 1.4, "H's_rate_over_D's": 1.1}}}], "notes": ["At the start, relaxing in HSE06 led to another structure, with a move of 0.6 Å, so that has no value."]}], "note_on_the_runs": "A run of rough relaxations has up to four, with the time of all and the steps of the longest.", "run_times": ["rough r²SCAN relaxations of a search, in our DFT code, 17 runs (156 atoms): 193 to 1,841 s each on 4 vCPUs (AMD EPYC, Intel Xeon).", "rough r²SCAN bands, with their saddles and descents, in our DFT code, 39 runs (156 atoms): 400 to 9,869 s each on 4 vCPUs (AMD EPYC, Intel Xeon).", "r²SCAN saddle search and single point, in our DFT code, 6 runs (156 atoms): 298 to 1,308 s each on 8 vCPUs (AMD EPYC, Intel Xeon).", "single points in HSE06, DD-PBE0, HISS, with the search for lower states, in our DFT code (156 atoms): 52 s on one H100.", "HSE06 saddle search and single point, in our DFT code, 5 runs (156 atoms): 682 to 3,155 s each on 16 vCPUs (AMD EPYC, Intel Xeon).", "r²SCAN relaxation and single point, in our DFT code, 5 runs (156 atoms): 339 to 1,121 s each on 8 vCPUs (AMD EPYC, Intel Xeon).", "single points in HSE06, DD-PBE0, HISS, with the search for lower states, in our DFT code, 9 runs (156 atoms): 761 to 1,375 s each on 16 vCPUs (AMD EPYC).", "HSE06 relaxation and single point, in our DFT code, 4 runs (156 atoms): 514 to 847 s each on 16 vCPUs (AMD EPYC, Intel Xeon).", "the whole cell's rough r²SCAN force constants, by finite differences, in our DFT code, 7 runs (156 atoms): 155 to 194 s each on one H100.", "the whole cell's rough r²SCAN force constants, by finite differences, in our DFT code (156 atoms): 3,537 s on 16 vCPUs (AMD EPYC).", "HSE06 relaxation and single point, in our DFT code (156 atoms): 30 s on one H100.", "single points in r²SCAN, HSE06, DD-PBE0, HISS, with the search for lower states, in our DFT code, 2 runs (156 atoms): 54 to 68 s each on one H100."]}